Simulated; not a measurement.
{"formula": "Sr3Al2P4", "space_group": "C2/c", "property": "surface energy and band edges", "of": {"face": "(1 1 0)", "termination": "Sr, with P at 0.41 Å beneath it as cut"}, "method": {"name": "r²SCAN on a slab, with HSE06 for the band edges that are marked so", "program": "dft", "known_error": "In our tests on ten faces, ionisation energies were on average 0.4 eV off in HSE06 and 0.8 in r²SCAN, and up to 1.1 and 1.7 too low (MgO), and seven faces' affinities 0.3 and 0.4 eV off on average, and up to 0.9 and 1.2; the surface energy is untested."}, "notes": ["The cut parts a slightly buckled plane of atoms, and a face that ends in the whole plane can have very different values.", "The cut breaks 10.8 Sr–P (3.03 to 3.14 Å) and 3.6 Al–P (2.41 Å) bonds per nm², for the two new faces together.", "The slab is bare and stoichiometric. A learned potential (PET-OMat) chose its cut and starting positions, from which r²SCAN relaxed it, with its middle held. A reconstruction may have been missed.", "The remaining notes are on the crystal's structure and ground state.", "The gap in r²SCAN is typically 20 to 30% too narrow, by our tests."], "caution": "The crystal's structure or ground state is in some doubt; see the notes after the results.", "structure": {"cell": {"a": 13.199, "b": 10.184, "c": 6.682, "beta": 91.21}, "sites": [["Sr", "4e", 0, 0.0983, 0.25], ["Sr", "8f", 0.1226, 0.3692, 0.5427], ["Al", "8f", 0.2051, 0.1231, 0.9197], ["P", "8f", 0.1186, 0.3225, 0.0237], ["P", "8f", 0.1608, 0.0789, 0.5789]], "relaxed_in": "r²SCAN", "starting_structure": "a calculated one from the Materials Project", "slab": {"atoms": 54, "thickness_A": 24.2, "surface_cell": {"a": 6.68, "b": 8.34, "gamma": 89.0}}}, "values": {"surface_energy_J_per_m2": 0.82, "ionisation_energy_eV": 3.3, "electron_affinity_eV": 1.67, "ionisation_energy_hse06_eV": 3.52, "electron_affinity_hse06_eV": 1.55, "gap_at_face_eV": 1.63, "tensile_surface_stress_averaged_over_directions_N_per_m": 0.5, "outer_atoms_move_out_from_slab_middle_A": {"Sr": -0.17}}, "ground_state": {"method": "r²SCAN", "program": "dft", "energy_above_hull_meV_per_atom": 0, "magnetic_order": "none"}, "notes_on_the_results": {"notes": ["Another cut of this face gives 0.81 J/m².", "The remaining notes are on the crystal's structure and ground state.", "Learned potentials relaxed some other structures of this formula and put them higher, and DFT didn't calculate them, so one may still be lower."]}, "run_times": {"this_property": ["The learned potential PET-OMat, first guess at the structure, which DFT may not use (18 atoms): 8 s on 4 vCPUs (AMD EPYC).", "The learned potential PET-OMat, screening and relaxations of candidate slabs, 3 runs (at most 128 atoms): from 76 s (1 face) to 4.7 min (14 faces) on 16 vCPUs, summing to 8.8 min.", "r²SCAN relaxation in a fixed cell, 8 runs (cell with vacuum): from 17 s (36 atoms, 6 k-points, 5 steps) to 94 s (108 atoms, 4 k-points, 5 steps) on 16 vCPUs (AMD EPYC), summing to 5.8 min.", "r²SCAN single point, 17 runs: from 13 s (36 atoms, 9 k-points, cell with vacuum) to 5.9 min (108 atoms, 28 k-points, cell with vacuum) on 16 vCPUs (AMD EPYC), summing to 21 min.", "r²SCAN single point, 5 runs: from 14 s (18 atoms, 3×3×3 k-mesh) to 34 s (36 atoms, 4 k-points, cell with vacuum) on 4 vCPUs (AMD EPYC), summing to 2.1 min.", "r²SCAN single point with band energies, 4 runs (cell with vacuum): from 47 s (54 atoms, 9 k-points, bands at 20 k-points) to 4.4 min (108 atoms, 6 k-points, bands at 17 k-points) on 16 vCPUs (AMD EPYC), summing to 8.9 min.", "r²SCAN single point with band energies, 2 runs (18 atoms, bands at 1 k-point): 11 s (36 k-points) and 14 s (16 k-points) on 4 vCPUs (AMD EPYC).", "HSE06 single point (18 atoms, 36 k-points): 15 s on 32 vCPUs (AMD EPYC).", "HSE06 single point (72 atoms, 2 k-points, cell with vacuum): 22 min on 32 vCPUs (AMD EPYC).", "HSE06 single point, 3 runs (cell with vacuum): from 4.8 min to 15 min (both of those: 36 atoms, 4 k-points) on 16 vCPUs (AMD EPYC), summing to 33 min.", "Together these used 33 vCPU-hours.", "These runs were for 5 cuts of its faces together."]}}